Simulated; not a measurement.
{"formula": "PdCuIn4", "space_group": "I422", "property": "optical response and colour of a metal", "method": {"name": "r²SCAN", "program": "dft", "known_error": "In our tests on 21 metals, its reflectance near 633 nm missed the measured one by 4 percentage points in the median, but by 19 to 28 in copper, TiN and AuAl₂, and in an earlier test by 38 in VN."}, "notes": ["The spectrum is that of independent particles, without local fields or spin–orbit coupling. The free electrons' damping isn't calculated, but taken as 0.1 eV. The transitions between bands are smeared by 0.1 eV, and their lifetimes, which would smooth peaks and dips, are left out.", "A reflectance is a flat surface's at normal incidence, and the colour is that of its mirror reflection in daylight. They and ε are means over polarisations. The film is free-standing and has that mean ε, and the sunlight is AM1.5G. The sphere is far smaller than the wavelength, and a value for a range is a mean over photon energy.", "The lowest plasmon is taken as the first energy at which ε₁ rises through zero with an ε₂ under 2, or under 5 if that zero is sharp. The strongest peak of energy loss can lie far higher. Over 8 eV ε₁ often grazes zero, so the plasmon can be many eV wide, and another zero could have counted. Its energy hasn't been tested against measurement."], "structure": {"cell": {"a": 6.669, "c": 5.371}, "sites": [["Pd", "2a", 0, 0, 0], ["Cu", "2b", 0, 0, 0.5], ["In", "8j", 0.1613, 0.6613, 0.25]], "relaxed_in": "r²SCAN", "starting_structure": "a calculated one from the Alexandria database"}, "values": {"unscreened_plasma_energy_of_free_electrons_eV": 7.57, "least_unscreened_plasma_energy_over_polarisations_eV": 7.29, "polarisation_of_plasmon_and_onset": "none, as they are those of the mean ε", "lowest_plasmon_eV": 12.09, "interband_onset_eV": null, "reflectance_percent": {"450 nm": 69, "550 nm": 69, "633 nm": 69, "650 nm": 70}, "permittivity_at_633_nm": {"ε1": -13, "ε2": 20}, "interband_ε2": {"0.5 eV": 109, "0.75 eV": 56, "1 eV": 30, "1.25 eV": 19, "1.5 eV": 17, "2 eV": 19, "3 eV": 12, "5 eV": 4.3}, "plasmonic_quality_−ε1/ε2_at_633_nm": 0.67, "colour_CIELAB": {"L*": 86, "a*": 0, "b*": -1, "C*": 1}, "sunlight_absorbed_by_an_opaque_piece_percent": 22, "daylight_through_a_10_nm_film_percent": 19, "width_of_hyperbolic_range_eV": 0.0, "absorption_of_a_small_sphere_in_water_um2_per_um3": {"400 to 700 nm": 12, "700 to 1350 nm": 2.7}, "mean_interband_ε2_from_800_to_2500_nm": 39}, "ground_state": {"method": "r²SCAN", "program": "dft", "energy_above_hull_meV_per_atom": 54, "magnetic_order": "none"}, "notes_on_the_results": {"notes": ["The free electrons' plasma energy is 7.57 eV (7.7 across c and 7.3 along c). With the transitions between bands, the lowest plasmon lies at 12.09 eV, where the mean ε₁ rises through zero and ε₂, with the free electrons' part, is 0.60.", "The mean ε₂ of the transitions between bands is already over 1 at 0.3 eV, the lowest energy that is looked at, so no onset is given. A clear window, in which it stays under 1 just above the plasmon, is looked for only where the plasmon lies under 5 eV.", "The absorption of a small sphere of it in water has no strong, clear peak between 0.5 and 5 eV, but rises to 105 μm² per μm³ by 5 eV. The sphere's plasmon needs ε₁ near −3.5 and a small ε₂."]}, "run_times": {"this_property": ["r²SCAN single point with independent-particle optics (6 atoms, 8×8×8 k-mesh, 87 bands, k·p interpolation between the k-points): 54 s on 4 vCPUs (AMD EPYC)."]}}